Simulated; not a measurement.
{"formula": "SrAu2SiSe4", "space_group": "I222", "property": "band gap under pressure", "method": {"name": "r²SCAN+rVV10, from cells of slightly less and more volume with the shape and atoms relaxed, at 0 K", "program": "dft", "known_error": "In our tests of r²SCAN on nine mostly stiff crystals without moments, the gap's dE/d ln V was on average 1.0 eV from the measured one and its dE/dP 7 meV per GPa, though a soft crystal's error per GPa can be many times that."}, "notes": ["The slopes leave out spin–orbit coupling, which can change them."], "caution": "The crystal's structure or ground state is in some doubt; see the notes after the results.", "structure": {"cell": {"a": 6.576, "b": 7.699, "c": 8.185}, "sites": [["Sr", "2a", 0, 0, 0], ["Au", "4h", 0.5, 0.3099, 0], ["Si", "2d", 0, 0.5, 0], ["Se", "8k", 0.1938, 0.3285, 0.1693]], "relaxed_in": "r²SCAN+rVV10", "starting_structure": "a calculated one, made by putting other elements into a structure from the Materials Project or the Crystallography Open Database and relaxing it with the learned potential PET-OMat"}, "values": {"gap_slope_with_pressure_meV_per_GPa": -212, "gap_slope_with_log_volume_eV": 6.65, "least_direct_gap_slope_with_log_volume_eV": 6.52, "hydrostatic_bulk_modulus_GPa": 31.4}, "ground_state": {"method": "r²SCAN+rVV10", "program": "dft", "energy_above_hull_meV_per_atom": 49, "band_gap_eV": 0.92, "band_gap_with_spin_orbit_eV": 0.87, "magnetic_order": "none"}, "notes_on_the_results": {"notes": ["With 2% less and more volume (steps of 0.02 in ln V), and the shape and atoms relaxed, the pressure changes by +0.67 and −0.59 GPa, which is a bulk modulus of 31.4 GPa. Each 1% of volume changes a by 0.04%, b by 0.26% and c by 0.70%.", "The r²SCAN+rVV10 gap changes by −137 meV when squeezed and by +129 meV when stretched, so dE/d ln V is 6.65 eV and dE/dP is −211.7 meV per GPa.", "The least direct gap changes by −134 meV when squeezed and by +127 meV when stretched, so its dE/d ln V is 6.52 eV and its dE/dP is −207.6 meV per GPa.", "The remaining notes are on the crystal's structure and ground state.", "At its size, the gap in r²SCAN+rVV10 is typically 20 to 40% too narrow, by our tests, and can be under half the real one."]}, "run_times": {"this_property": ["r²SCAN+rVV10 relaxation in a fixed cell, 6 runs (8 atoms, 192 k-points): from 9 s (1 step) to 22 s (4 steps) on 16 vCPUs (AMD EPYC), summing to 82 s.", "r²SCAN+rVV10 single point with band energies, 3 runs (8 atoms, bands at 37 k-points): from 15 s (45 k-points) to 19 s (108 k-points) on 4 vCPUs (AMD EPYC), summing to 52 s.", "Together these used 25 vCPU-minutes."]}}